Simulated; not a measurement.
{"formula": "Sc2RhZn", "space_group": "Fm-3m", "property": "orbital make-up of the electronic states", "method": {"name": "r²SCAN, with Löwdin's projections of the states", "program": "our DFT code", "known_error": "In our tests on 61 crystals, our DFT code and VASP agreed within 0.05 eV on a centre and 1 point on a share nine times in ten, but another choice of orbitals often changes a share by 10 to 60% of itself, and typically moves a centre by 0.1 eV, or by 0.3 for an early metal's d and 0.7 for a metal's p."}, "notes": ["Our DFT code projects the states on free atoms' orbitals, made orthogonal by Löwdin's method, and our own script averages over energy, so counts and shares are approximate.", "A shell's centre is the mean energy of the middle 80% of its filled states, over all its element's atoms, and its marks are the means around their 10% and 90% points. Its count includes its share of the bonds, so a formally empty shell has one too.", "In our tests against measurement (in arXiv:1505.05245 and arXiv:2007.11150), r²SCAN put the d states of Zn and Cd 1.6 to 3.2 eV too high.", "Energies are from the Fermi level, and states are counted down to −12 eV, or −17 for Sc 3d and Zn 3d. A shell may have gaps between its marks, so its centre is a mean and needn't be a level. Weight in a distant band can pull a mark far out, and the centre too.", "Densities of states are of both spins, and are converged to about 5%, except beside narrow peaks and in dips. Those at the Fermi level are averaged over about 0.1 eV, so beside a steep edge they take in its tail.", "The rest of the states lies in shells that aren't named, such as most elements' outer s, or in no orbital, as between the atoms. Most metals' empty p shells aren't projected on, so their neighbours' counts and shares take in part of that weight.", "The d shell of Sc is wide enough to take in part of the neighbours' states, so its weight in the filled states and at the Fermi level can be too high."], "structure": {"cell": {"a": 6.535}, "sites": [["Sc", "8c", 0.25, 0.25, 0.25], ["Rh", "4a", 0, 0, 0], ["Zn", "4b", 0.5, 0.5, 0.5]], "relaxed_in": "r²SCAN", "starting_structure": "a calculated one from the Alexandria database"}, "values": {"filled_shells": {"Sc 3d": {"electrons_per_atom": 2.0, "centre_eV": -2.01, "lower_mark_eV": -4.4, "upper_mark_eV": -0.3}, "Rh 4d": {"electrons_per_atom": 8.4, "centre_eV": -2.69, "lower_mark_eV": -3.4, "upper_mark_eV": -1.8}, "Zn 3d": {"electrons_per_atom": 9.9, "centre_eV": -7.43, "lower_mark_eV": -7.5, "upper_mark_eV": -7.4}}, "states_at_the_fermi_level_per_eV_per_atom": 0.56, "mean_states_per_eV_per_atom_in_ranges_from_the_fermi_level": {"−1.5 to 0 eV": 0.5, "−0.3 to 0 eV": 0.61, "0 to 0.3 eV": 0.54, "0 to 1.5 eV": 0.88}, "shares_at_the_fermi_level_percent": {"Sc 3d": 55, "Rh 4d": 13, "Zn 3d": 1, "the rest": 31}, "states_at_the_fermi_level_per_eV_per_atom_of_its_element": {"Sc 3d": 0.61, "Rh 4d": 0.3, "Zn 3d": 0.015}}, "ground_state": {"method": "r²SCAN", "program": "our DFT code", "energy_above_hull_meV_per_atom": 39, "magnetic_order": "none"}, "notes_on_the_results": {"notes": ["Within 1.5 eV of the Fermi level the density of states, per eV and atom and averaged over about 0.1 eV, is highest (1.75) at the upper end of that range. Within 1.5 eV of the Fermi level it is lowest (0.12) at −1.45 eV.", "The remaining notes are on the crystal's structure and ground state.", "Another structure of this formula, one built by analogy with a form of Sc₂RhCu, in space group Pmma, lies 30 meV per atom below the crystal."]}, "run_times": {"this_property": ["Our DFT code, r²SCAN single point with density of states (4 atoms, 10×10×10 k-mesh, 17×17×17 k-mesh for the density of states): 9 s on 4 vCPUs (AMD EPYC)."]}}